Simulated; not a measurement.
{"formula": "BaLa2MnN4", "space_group": "Cmcm", "property": "magnetic ground state among collinear orders", "method": {"name": "r²SCAN", "program": "dft", "known_error": "On metals of V to Ni other than oxides and halides in our tests, it told rightly whether a magnet has a net moment or is an antiferromagnet in 82 of 96, made strong magnets' net moments 14% too large on average, and gave moments to 13 of 22 that have no magnetic order. Its competing phases and elements may have used one too. Put on one zero, their energies agreed within 0.13 meV per atom in nine of ten, but about one magnetic run in fifty ended in another state."}, "notes": ["The moments are spins alone, and a site's is that within a sphere whose radius is about 0.4 of its atom's shortest bond.", "A label such as N2 counts that element's sites, in the structure's order.", "Plain r²SCAN's moments in the antiferromagnetic metals that we tested were about right where the measured ones are large, but 1 to 2 μB too high where those are about 2 μB or less. Plain r²SCAN also gives moments, small or large, to many metals that have no magnetic order."], "caution": "Some of these results are doubtful; see the notes after them.", "values": {"magnetic_order": "antiferromagnetic", "kind_of_order_is_decided_in_this_method": true, "net_moment_μB_per_formula_unit": 0.0, "site_moments_μB": {"Mn": [2.21, -2.21], "N2": [0.08, -0.08]}, "list_of_orders": [{"order": "the ground state's order (spins opposed in none of the Mn–Mn pairs at 3.65 Å, none at 6.57 Å and all at 6.67 Å)", "energy_meV_per_magnetic_atom": -10.9}, {"order": "spins opposed in none of the Mn–Mn pairs at 3.65 Å, all at 6.57 Å and all at 6.67 Å", "energy_meV_per_magnetic_atom": -10.1}, {"order": "spins opposed in none of the Mn–Mn pairs at 3.65 Å, all at 6.57 Å and half at 6.67 Å", "energy_meV_per_magnetic_atom": -8.9}, {"order": "spins opposed in none of the Mn–Mn pairs at 3.65 Å, all at 6.57 Å and none at 6.67 Å", "energy_meV_per_magnetic_atom": -7.2}, {"order": "parallel spins", "energy_meV_per_magnetic_atom": 0}, {"order": "spins opposed in all of the Mn–Mn pairs at 3.65 Å, half at 6.57 Å and half at 6.67 Å", "energy_meV_per_magnetic_atom": 111}]}, "structure": {"cell": {"a": 3.649, "b": 12.62, "c": 12.32}, "sites": [["Ba", "4c", 0, 0.1001, 0.25], ["La", "8f", 0, 0.3693, 0.0422], ["Mn", "4c", 0, 0.819, 0.25], ["N", "4a", 0, 0, 0], ["N", "4c", 0, 0.3815, 0.25], ["N", "8f", 0, 0.2601, 0.6291]], "relaxed_in": "r²SCAN", "starting_structure": "a calculated one from the Alexandria database"}, "ground_state": {"method": "r²SCAN", "program": "dft", "energy_above_hull_meV_per_atom": 52}, "notes_on_the_results": {"notes": ["By their coarse meshes of k-points, the list's energies can be several meV off.", "Spins are parallel out to 6.57 Å, and opposed in all of the Mn–Mn pairs at 6.66 Å and in none at 7.30 Å. The spins form alternating (001) layers, 6.2 Å apart.", "This is the lowest state found from 15 collinear starts. The list's distances and energies, per Mn, are from rougher runs with fewer k-points, on the structure relaxed from parallel spins. With the two compared states relaxed and with the full k-points, this state lies 13.6 meV per Mn below parallel spins. The list leaves out further states, from −6.0 up.", "Without a U, r²SCAN may turn an insulating nitride with moments into a metal: in our tests HSE06 opened a gap of over 0.3 eV in 12 of 40 such metals."]}}